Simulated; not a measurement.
{"material": "amorphous Ga₂O₃ on InP", "family": "amorphous insulators on silicon, germanium and other cubic channels", "design": {"channel": "InP", "host": "Ga", "guest": null, "share": 0.4, "nitrogen": 0}, "what": "one periodic stack of amorphous Ga₂O₃ and InP(001), with two interfaces", "formula": "Ga68In48O114P40", "method": "A stack is periodic, with two abrupt interfaces on InP(001), and has no native oxide, interlayer, hydrogen or fixed charge. Both of the channel's faces end in In. The insulator has just enough extra anions to take the electrons of the faces' cut bonds. The insulator was melted and quenched between the faces by the learned potential PET-MAD, with every mass set to 25 u, under restraints that keep the channel whole, its back bonds free of anions, the anions apart and the film unpolarised. Then r²SCAN relaxed it for up to about eight steps at one k-point, with the channel's inner planes held, and lined up the two sides by the potentials at their atoms. The insulator's edges are medians over 6 cells of the glass alone, which PET-MAD quenched and r²SCAN relaxed. They are from PBE0 with 1/ε∞ of exact exchange, in one snapshot of PET-MAD's zero-point and 300 K vibrations. The channel's edges are HSE06's at r²SCAN's lattice, with the valence edge raised as spin–orbit coupling raises r²SCAN's. The code is our DFT code, but for the channel's lattice and spin–orbit shift and the glass's ε∞, which are VASP's.", "check_against_measurements": {"summary": "This method failed its check, against internal photoemission from one group on 12 channels and photoemission from seven groups on silicon. Between channels, a change in the insulator's conduction edge over the channel's valence edge was 0.68 eV off (root mean square), where 0.5 was allowed and predicting no change gives 0.70. A change of insulator was 0.69 eV off for electrons, against 0.64, and 0.87 for holes, against 0.92. Without silica, both were about twice as far off as predicting no change. Against internal photoemission, the conduction edges of insulators other than silica lay 0.5 eV too low on silicon, on average, and 0.5 eV too high on germanium. Barriers for holes were 0.7 eV too high on average, and Al₂O₃'s and HfO₂'s on silicon 0.9 to 2.3 eV too high. Nine of the alloy channels weren't compared, SiGe among them. The channel's gap, which the barrier for electrons subtracts, is unchecked, as are the density, the permittivity and the bonds.", "properties": {}}, "caveats": ["The potential feels no long-range field, and it sets where the ions near the interface end up, and so the interface's dipole. Melting eight pairs again in r²SCAN moved their mean barriers by up to 0.7 eV, and the standard errors leave that out.", "A stack has a gap if r²SCAN gives it over 0.3 eV at its one k-point. The others are averaged in, and the mean is unsound if they are the majority.", "By our own rule, a cell is partly crystallised if its cations' strongest Bragg peak is over half a perfect crystal's. Glassy ones have 0.15 to 0.4 of it, and some lie between.", "The hybrid's gaps of these glasses can miss those of real films by about 2 eV either way. Silica's is 9.9 eV against a measured 8.9 (Afanas'ev and Stesmans, 2000)."], "this_stack": {"electron_barrier_ev": 0.34, "hole_barrier_ev": 3.017, "r2scan_gap_at_one_k_point_ev": 1.297}, "mean_of_all_stacks": {"electron_barrier_ev": 0.389, "hole_barrier_ev": 2.968, "percent_with_a_gap": 100.0}, "partly_crystallised": false, "strongest_bragg_peak_of_the_cations": 0.155, "mean_atom_of_the_channel_faces": {"bonds_to_insulator_anions": 2.438, "bonds_to_insulator_cations": 0.375, "bonds_along_the_face": 0.0, "share_with_under_four_bonds": 0.0}, "largest_force_left_ev_angstrom": 0.067, "quench_ps": 13.8, "structure_from_learned_potential": {"lattice_angstrom": [[11.81, 0.0, 0.0], [0.0, 11.81, 0.0], [0.0, 0.0, 33.458]], "sites_fractional": [["In", 0.003, 0.0168, 0.444], ["In", 0.2546, 0.2224, 0.4451], ["In", 0.0168, 0.4868, 0.4422], ["In", 0.2392, 0.7286, 0.4359], ["In", 0.5526, 0.0164, 0.461], ["In", 0.7696, 0.268, 0.4376], ["In", 0.5224, 0.5129, 0.4241], ["In", 0.7491, 0.7349, 0.445], ["P", 0.1458, 0.366, 0.3988], ["P", 0.3957, 0.1092, 0.4037], ["P", 0.1284, 0.8811, 0.4006], ["P", 0.3736, 0.6261, 0.3896], ["P", 0.6418, 0.3727, 0.3888], ["P", 0.8815, 0.125, 0.3948], ["P", 0.6391, 0.8869, 0.4035], ["P", 0.8872, 0.6221, 0.3999], ["In", 0.0071, 0.2538, 0.3544], ["In", 0.2579, 0.0032, 0.3553], ["In", 0.0029, 0.7548, 0.3547], ["In", 0.2475, 0.4954, 0.3509], ["In", 0.4973, 0.2439, 0.3541], ["In", 0.754, 0.0029, 0.3536], ["In", 0.5106, 0.764, 0.3551], ["In", 0.7629, 0.5108, 0.3507], ["P", 0.125, 0.125, 0.3089], ["P", 0.375, 0.375, 0.3089], ["P", 0.125, 0.625, 0.3089], ["P", 0.375, 0.875, 0.3089], ["P", 0.625, 0.125, 0.3089], ["P", 0.875, 0.375, 0.3089], ["P", 0.625, 0.625, 0.3089], ["P", 0.875, 0.875, 0.3089], ["In", 0.0, 0.0, 0.2647], ["In", 0.25, 0.25, 0.2647], ["In", 0.0, 0.5, 0.2647], ["In", 0.25, 0.75, 0.2647], ["In", 0.5, 0.0, 0.2647], ["In", 0.75, 0.25, 0.2647], ["In", 0.5, 0.5, 0.2647], ["In", 0.75, 0.75, 0.2647], ["P", 0.125, 0.375, 0.2206], ["P", 0.375, 0.125, 0.2206], ["P", 0.125, 0.875, 0.2206], ["P", 0.375, 0.625, 0.2206], ["P", 0.625, 0.375, 0.2206], ["P", 0.875, 0.125, 0.2206], ["P", 0.625, 0.875, 0.2206], ["P", 0.875, 0.625, 0.2206], ["In", 0.0, 0.25, 0.1765], ["In", 0.25, 0.0, 0.1765], ["In", 0.0, 0.75, 0.1765], ["In", 0.25, 0.5, 0.1765], ["In", 0.5, 0.25, 0.1765], ["In", 0.75, 0.0, 0.1765], ["In", 0.5, 0.75, 0.1765], ["In", 0.75, 0.5, 0.1765], ["P", 0.125, 0.125, 0.1324], ["P", 0.375, 0.375, 0.1324], ["P", 0.125, 0.625, 0.1324], ["P", 0.375, 0.875, 0.1324], ["P", 0.625, 0.125, 0.1324], ["P", 0.875, 0.375, 0.1324], ["P", 0.625, 0.625, 0.1324], ["P", 0.875, 0.875, 0.1324], ["In", 0.0035, 0.0022, 0.0876], ["In", 0.2501, 0.2463, 0.0871], ["In", 0.0033, 0.4956, 0.0866], ["In", 0.2533, 0.7481, 0.0871], ["In", 0.5087, 0.9923, 0.0893], ["In", 0.7581, 0.2458, 0.087], ["In", 0.5077, 0.4975, 0.0877], ["In", 0.7559, 0.7425, 0.0873], ["P", 0.1332, 0.374, 0.0399], ["P", 0.3751, 0.1072, 0.0467], ["P", 0.1267, 0.8764, 0.0446], ["P", 0.3902, 0.6296, 0.0451], ["P", 0.637, 0.3751, 0.0434], ["P", 0.8922, 0.1344, 0.0412], ["P", 0.6351, 0.8746, 0.0423], ["P", 0.8733, 0.6136, 0.0431], ["In", 0.996, 0.2808, 0.9895], ["In", 0.2616, 0.9805, 0.9979], ["In", 0.0141, 0.7326, 0.0029], ["In", 0.2684, 0.5016, 0.0001], ["In", 0.4892, 0.2491, 0.0112], ["In", 0.7873, 0.9812, 0.003], ["In", 0.4953, 0.7691, 0.9981], ["In", 0.7447, 0.4981, 0.9903], ["O", 0.6317, 0.2809, 0.6246], ["O", 0.9323, 0.1722, 0.5279], ["O", 0.6787, 0.7078, 0.5891], ["O", 0.1974, 0.8037, 0.5798], ["O", 0.5459, 0.5727, 0.7916], ["Ga", 0.1342, 0.4115, 0.571], ["O", 0.7993, 0.2608, 0.8968], ["O", 0.7218, 0.652, 0.9576], ["Ga", 0.8394, 0.7517, 0.9402], ["O", 0.0466, 0.4107, 0.6154], ["O", 0.5499, 0.2484, 0.6983], ["O", 0.3049, 0.6221, 0.6347], ["O", 0.0823, 0.9898, 0.5344], ["O", 0.4858, 0.9732, 0.7102], ["O", 0.158, 0.3654, 0.7526], ["O", 0.7528, 0.0861, 0.9539], ["Ga", 0.328, 0.8064, 0.776], ["O", 0.317, 0.4614, 0.5096], ["Ga", 0.1297, 0.9736, 0.7563], ["O", 0.9488, 0.1646, 0.6178], ["O", 0.6353, 0.0881, 0.8774], ["Ga", 0.219, 0.6519, 0.8424], ["Ga", 0.6541, 0.2142, 0.5203], ["O", 0.7512, 0.5569, 0.6523], ["Ga", 0.6334, 0.4457, 0.8028], ["Ga", 0.0934, 0.2272, 0.736], ["O", 0.067, 0.2199, 0.6813], ["O", 0.7797, 0.9161, 0.8164], ["O", 0.844, 0.3392, 0.6713], ["Ga", 0.195, 0.8787, 0.8718], ["O", 0.4212, 0.9303, 0.7863], ["O", 0.0838, 0.3208, 0.5299], ["Ga", 0.4912, 0.7116, 0.49], ["Ga", 0.7652, 0.8139, 0.7704], ["O", 0.3647, 0.2337, 0.4961], ["O", 0.9688, 0.6651, 0.9441], ["O", 0.2371, 0.7403, 0.8961], ["Ga", 0.7022, 0.9292, 0.8669], ["O", 0.6013, 0.627, 0.8633], ["Ga", 0.0523, 0.7587, 0.789], ["O", 0.8555, 0.517, 0.8944], ["Ga", 0.1971, 0.9674, 0.5707], ["O", 0.575, 0.0933, 0.776], ["Ga", 0.6742, 0.4944, 0.5103], ["O", 0.1161, 0.7726, 0.8389], ["Ga", 0.06, 0.4727, 0.7802], ["O", 0.1844, 0.8258, 0.7568], ["O", 0.3873, 0.4531, 0.7366], ["Ga", 0.6041, 0.119, 0.6052], ["O", 0.9207, 0.9794, 0.669], ["Ga", 0.4598, 0.8783, 0.9165], ["Ga", 0.6328, 0.8296, 0.6195], ["O", 0.9637, 0.4901, 0.5022], ["O", 0.7172, 0.1459, 0.5661], ["O", 0.9542, 0.4926, 0.7361], ["Ga", 0.1444, 0.0947, 0.832], ["O", 0.0942, 0.993, 0.8843], ["O", 0.4491, 0.1632, 0.5923], ["Ga", 0.488, 0.377, 0.9381], ["O", 0.1419, 0.6068, 0.4649], ["O", 0.7837, 0.2, 0.8111], ["Ga", 0.7452, 0.4166, 0.8982], ["O", 0.5565, 0.4262, 0.4769], ["O", 0.9187, 0.597, 0.5773], ["Ga", 0.0988, 0.1578, 0.5262], ["O", 0.8915, 0.413, 0.9687], ["Ga", 0.3485, 0.485, 0.6203], ["O", 0.8486, 0.0093, 0.8797], ["O", 0.7426, 0.6869, 0.7285], ["O", 0.4987, 0.5076, 0.6023], ["O", 0.5389, 0.8571, 0.5014], ["Ga", 0.566, 0.9418, 0.7607], ["O", 0.6677, 0.1537, 0.4698], ["O", 0.579, 0.6686, 0.4464], ["O", 0.5418, 0.8773, 0.8614], ["O", 0.99, 0.3995, 0.8212], ["O", 0.507, 0.7377, 0.9361], ["Ga", 0.4439, 0.1305, 0.7054], ["O", 0.411, 0.7322, 0.7334], ["O", 0.3607, 0.3242, 0.8138], ["Ga", 0.9148, 0.9915, 0.8287], ["O", 0.8887, 0.8569, 0.9772], ["O", 0.707, 0.486, 0.5673], ["O", 0.8829, 0.9505, 0.5757], ["O", 0.3867, 0.3669, 0.6557], ["O", 0.5787, 0.9583, 0.5954], ["Ga", 0.6056, 0.0969, 0.9331], ["O", 0.1416, 0.0082, 0.7018], ["Ga", 0.9091, 0.8738, 0.6251], ["Ga", 0.4918, 0.9192, 0.5497], ["O", 0.7212, 0.9357, 0.7343], ["Ga", 0.6996, 0.2184, 0.8572], ["Ga", 0.4615, 0.2035, 0.7936], ["O", 0.456, 0.7698, 0.582], ["O", 0.1241, 0.1289, 0.4712], ["O", 0.1241, 0.6115, 0.7885], ["O", 0.3452, 0.9694, 0.5507], ["Ga", 0.2517, 0.9907, 0.6634], ["Ga", 0.859, 0.3609, 0.7278], ["Ga", 0.3758, 0.1286, 0.5406], ["Ga", 0.9745, 0.3067, 0.6427], ["O", 0.657, 0.3744, 0.8527], ["O", 0.5354, 0.9719, 0.9502], ["O", 0.3637, 0.7148, 0.8188], ["O", 0.2248, 0.1422, 0.561], ["Ga", 0.4838, 0.3904, 0.6974], ["O", 0.3422, 0.8388, 0.9693], ["O", 0.5443, 0.6002, 0.524], ["Ga", 0.3053, 0.3493, 0.7643], ["O", 0.6308, 0.4462, 0.936], ["Ga", 0.4692, 0.5874, 0.7448], ["Ga", 0.3446, 0.2419, 0.6223], ["O", 0.3673, 0.3582, 0.9024], ["O", 0.5657, 0.7572, 0.6646], ["Ga", 0.9712, 0.509, 0.9306], ["O", 0.1716, 0.6607, 0.9887], ["Ga", 0.9074, 0.6188, 0.5231], ["O", 0.7691, 0.624, 0.4966], ["Ga", 0.4021, 0.9792, 0.8394], ["Ga", 0.766, 0.9761, 0.6835], ["Ga", 0.3171, 0.7563, 0.6096], ["O", 0.7636, 0.8549, 0.6472], ["O", 0.8973, 0.9134, 0.4781], ["O", 0.9987, 0.7475, 0.5309], ["O", 0.3245, 0.5609, 0.9427], ["Ga", 0.2645, 0.7079, 0.9479], ["O", 0.0037, 0.9239, 0.7873], ["O", 0.5374, 0.2267, 0.95], ["Ga", 0.6353, 0.6815, 0.9115], ["O", 0.0063, 0.7616, 0.6255], ["O", 0.1469, 0.0093, 0.6235], ["Ga", 0.4362, 0.3714, 0.5081], ["O", 0.3331, 0.708, 0.4904], ["Ga", 0.5424, 0.639, 0.5759], ["O", 0.1108, 0.4394, 0.9343], ["O", 0.3383, 0.1256, 0.6635], ["O", 0.2373, 0.9712, 0.8234], ["O", 0.427, 0.1365, 0.8425], ["Ga", 0.2436, 0.4705, 0.907], ["Ga", 0.1349, 0.1106, 0.9178], ["Ga", 0.7055, 0.2439, 0.672], ["O", 0.758, 0.3436, 0.5058], ["Ga", 0.7853, 0.5887, 0.6021], ["O", 0.9318, 0.3225, 0.4529], ["O", 0.1514, 0.1232, 0.7727], ["Ga", 0.8402, 0.5882, 0.7539], ["O", 0.3699, 0.2045, 0.7473], ["Ga", 0.2349, 0.5877, 0.5095], ["Ga", 0.6846, 0.1998, 0.7681], ["O", 0.2309, 0.5072, 0.8555], ["O", 0.3416, 0.9415, 0.8889], ["O", 0.1566, 0.5715, 0.5588], ["O", 0.6081, 0.801, 0.7845], ["O", 0.6901, 0.091, 0.6555], ["O", 0.7397, 0.8057, 0.9015], ["O", 0.76, 0.4546, 0.7676], ["Ga", 0.9335, 0.2637, 0.8103], ["Ga", 0.3352, 0.2574, 0.863], ["O", 0.9908, 0.1314, 0.8314], ["O", 0.2257, 0.1064, 0.9598], ["O", 0.5555, 0.5325, 0.7017], ["O", 0.5215, 0.0732, 0.5217], ["O", 0.7599, 0.228, 0.7239], ["O", 0.8953, 0.7172, 0.7805], ["Ga", 0.6639, 0.6391, 0.6842], ["Ga", 0.0661, 0.6965, 0.5808], ["Ga", 0.532, 0.7161, 0.8264], ["Ga", 0.4477, 0.8268, 0.6904], ["Ga", 0.9576, 0.898, 0.5275], ["Ga", 0.6006, 0.3916, 0.5895], ["O", 0.547, 0.3165, 0.5442], ["O", 0.3367, 0.8622, 0.654], ["O", 0.9985, 0.1699, 0.9387], ["O", 0.9516, 0.2576, 0.755], ["O", 0.5772, 0.3096, 0.782], ["Ga", 0.0372, 0.0776, 0.6577], ["O", 0.2793, 0.3655, 0.5922], ["Ga", 0.863, 0.1255, 0.9166], ["O", 0.196, 0.1941, 0.8718], ["Ga", 0.9278, 0.332, 0.5087], ["Ga", 0.8703, 0.1107, 0.5734], ["O", 0.409, 0.3882, 0.9858]]}, "structure_after_r2scan": {"lattice_angstrom": [[11.81, 0.0, 0.0], [0.0, 11.81, 0.0], [0.0, 0.0, 33.458]], "sites_fractional": [["In", 0.9871, 0.0149, 0.4445], ["In", 0.2324, 0.2209, 0.4448], ["In", 0.9963, 0.4863, 0.4436], ["In", 0.2211, 0.7241, 0.437], ["In", 0.528, 0.0196, 0.4604], ["In", 0.7532, 0.2621, 0.4376], ["In", 0.504, 0.5109, 0.4234], ["In", 0.7282, 0.7322, 0.4435], ["P", 0.1313, 0.3681, 0.4], ["P", 0.3817, 0.1117, 0.405], ["P", 0.1176, 0.8811, 0.4017], ["P", 0.3588, 0.6281, 0.3896], ["P", 0.6309, 0.3743, 0.3899], ["P", 0.8706, 0.125, 0.3949], ["P", 0.6256, 0.8886, 0.404], ["P", 0.8751, 0.6241, 0.4005], ["In", 0.0012, 0.25, 0.3542], ["In", 0.2523, 0.9986, 0.3555], ["In", 0.9983, 0.7514, 0.3547], ["In", 0.2409, 0.4897, 0.3509], ["In", 0.4926, 0.2409, 0.3541], ["In", 0.7481, 0.9975, 0.3536], ["In", 0.505, 0.7601, 0.3553], ["In", 0.758, 0.5065, 0.3511], ["P", 0.125, 0.125, 0.3089], ["P", 0.375, 0.375, 0.3089], ["P", 0.125, 0.625, 0.3089], ["P", 0.375, 0.875, 0.3089], ["P", 0.625, 0.125, 0.3089], ["P", 0.875, 0.375, 0.3089], ["P", 0.625, 0.625, 0.3089], ["P", 0.875, 0.875, 0.3089], ["In", 0.0, 0.0, 0.2647], ["In", 0.25, 0.25, 0.2647], ["In", 0.0, 0.5, 0.2647], ["In", 0.25, 0.75, 0.2647], ["In", 0.5, 0.0, 0.2647], ["In", 0.75, 0.25, 0.2647], ["In", 0.5, 0.5, 0.2647], ["In", 0.75, 0.75, 0.2647], ["P", 0.125, 0.375, 0.2206], ["P", 0.375, 0.125, 0.2206], ["P", 0.125, 0.875, 0.2206], ["P", 0.375, 0.625, 0.2206], ["P", 0.625, 0.375, 0.2206], ["P", 0.875, 0.125, 0.2206], ["P", 0.625, 0.875, 0.2206], ["P", 0.875, 0.625, 0.2206], ["In", 0.0, 0.25, 0.1765], ["In", 0.25, 0.0, 0.1765], ["In", 0.0, 0.75, 0.1765], ["In", 0.25, 0.5, 0.1765], ["In", 0.5, 0.25, 0.1765], ["In", 0.75, 0.0, 0.1765], ["In", 0.5, 0.75, 0.1765], ["In", 0.75, 0.5, 0.1765], ["P", 0.125, 0.125, 0.1324], ["P", 0.375, 0.375, 0.1324], ["P", 0.125, 0.625, 0.1324], ["P", 0.375, 0.875, 0.1324], ["P", 0.625, 0.125, 0.1324], ["P", 0.875, 0.375, 0.1324], ["P", 0.625, 0.625, 0.1324], ["P", 0.875, 0.875, 0.1324], ["In", 0.9965, 0.0088, 0.0872], ["In", 0.244, 0.2498, 0.0869], ["In", 0.997, 0.4998, 0.0867], ["In", 0.2464, 0.7542, 0.087], ["In", 0.5023, 0.9975, 0.0893], ["In", 0.7567, 0.2467, 0.0867], ["In", 0.5014, 0.5025, 0.0882], ["In", 0.7492, 0.7488, 0.0877], ["P", 0.1226, 0.3765, 0.0396], ["P", 0.3632, 0.1065, 0.0459], ["P", 0.1118, 0.8755, 0.0442], ["P", 0.3868, 0.6388, 0.0447], ["P", 0.626, 0.3744, 0.0443], ["P", 0.8914, 0.1431, 0.039], ["P", 0.6261, 0.879, 0.0421], ["P", 0.8595, 0.6141, 0.0437], ["In", 0.9918, 0.3012, 0.9828], ["In", 0.242, 0.9846, 0.9978], ["In", 0.9929, 0.7339, 0.0019], ["In", 0.2597, 0.5092, 0.0044], ["In", 0.477, 0.2525, 0.0122], ["In", 0.7783, 0.9897, 0.0049], ["In", 0.4842, 0.7812, 0.9961], ["In", 0.7225, 0.5033, 0.9928], ["O", 0.5991, 0.2812, 0.6249], ["O", 0.9029, 0.1789, 0.5295], ["O", 0.6406, 0.7084, 0.5904], ["O", 0.1638, 0.8077, 0.581], ["O", 0.504, 0.5722, 0.7926], ["Ga", 0.0972, 0.4169, 0.572], ["O", 0.7624, 0.2603, 0.8968], ["O", 0.6933, 0.6541, 0.9588], ["Ga", 0.8099, 0.7556, 0.941], ["O", 0.9968, 0.4111, 0.6129], ["O", 0.5112, 0.2485, 0.6987], ["O", 0.2707, 0.6217, 0.6348], ["O", 0.0504, 0.9953, 0.5355], ["O", 0.4455, 0.9739, 0.7112], ["O", 0.1183, 0.3645, 0.7535], ["O", 0.7242, 0.0854, 0.9551], ["Ga", 0.2896, 0.8058, 0.7776], ["O", 0.2998, 0.4734, 0.5253], ["Ga", 0.0904, 0.9719, 0.7572], ["O", 0.9078, 0.1648, 0.6194], ["O", 0.5996, 0.0842, 0.8788], ["Ga", 0.1852, 0.6527, 0.8461], ["Ga", 0.6288, 0.2218, 0.5202], ["O", 0.715, 0.5617, 0.6532], ["Ga", 0.5931, 0.4464, 0.8042], ["Ga", 0.0541, 0.2267, 0.7367], ["O", 0.0283, 0.2213, 0.6818], ["O", 0.7418, 0.9149, 0.8171], ["O", 0.8055, 0.3396, 0.6725], ["Ga", 0.1611, 0.8791, 0.8728], ["O", 0.3835, 0.9295, 0.7874], ["O", 0.0578, 0.3256, 0.5295], ["Ga", 0.4695, 0.7124, 0.4892], ["Ga", 0.7262, 0.8138, 0.7711], ["O", 0.3303, 0.2427, 0.4982], ["O", 0.9386, 0.6652, 0.9426], ["O", 0.2078, 0.7416, 0.8973], ["Ga", 0.667, 0.9275, 0.8682], ["O", 0.5734, 0.6279, 0.8621], ["Ga", 0.0149, 0.7562, 0.791], ["O", 0.8182, 0.5164, 0.8925], ["Ga", 0.1643, 0.9711, 0.5718], ["O", 0.5356, 0.094, 0.7767], ["Ga", 0.6463, 0.4976, 0.511], ["O", 0.0808, 0.7713, 0.8408], ["Ga", 0.0209, 0.4723, 0.7811], ["O", 0.1462, 0.8248, 0.7585], ["O", 0.348, 0.4529, 0.737], ["Ga", 0.5689, 0.1214, 0.6051], ["O", 0.8812, 0.9801, 0.6702], ["Ga", 0.4245, 0.875, 0.9169], ["Ga", 0.5902, 0.8306, 0.6194], ["O", 0.9382, 0.495, 0.5036], ["O", 0.6834, 0.147, 0.5661], ["O", 0.914, 0.4915, 0.7375], ["Ga", 0.1058, 0.0939, 0.8325], ["O", 0.0595, 0.9912, 0.8857], ["O", 0.4145, 0.1674, 0.5929], ["Ga", 0.4567, 0.376, 0.9381], ["O", 0.1261, 0.6003, 0.4663], ["O", 0.7434, 0.1994, 0.8119], ["Ga", 0.7083, 0.4154, 0.8983], ["O", 0.525, 0.4285, 0.4778], ["O", 0.8825, 0.6065, 0.5781], ["Ga", 0.0697, 0.1632, 0.5269], ["O", 0.8612, 0.4171, 0.9677], ["Ga", 0.3137, 0.4839, 0.6204], ["O", 0.8134, 0.0091, 0.8807], ["O", 0.7038, 0.687, 0.7297], ["O", 0.4635, 0.5064, 0.6023], ["O", 0.5098, 0.8596, 0.501], ["Ga", 0.5273, 0.9428, 0.7613], ["O", 0.6443, 0.1554, 0.4709], ["O", 0.559, 0.6671, 0.4467], ["O", 0.5055, 0.8755, 0.8615], ["O", 0.9527, 0.3958, 0.8216], ["O", 0.4784, 0.734, 0.9351], ["Ga", 0.4051, 0.1316, 0.7054], ["O", 0.3707, 0.7317, 0.7345], ["O", 0.3193, 0.3241, 0.8144], ["Ga", 0.8766, 0.9895, 0.8298], ["O", 0.8673, 0.8583, 0.977], ["O", 0.6758, 0.4869, 0.5686], ["O", 0.849, 0.954, 0.5756], ["O", 0.3529, 0.3659, 0.6558], ["O", 0.5427, 0.9613, 0.5948], ["Ga", 0.5764, 0.0928, 0.9351], ["O", 0.1022, 0.0079, 0.7029], ["Ga", 0.8693, 0.8769, 0.6253], ["Ga", 0.4586, 0.925, 0.548], ["O", 0.6819, 0.9351, 0.7347], ["Ga", 0.6602, 0.2159, 0.8583], ["Ga", 0.4218, 0.2047, 0.7939], ["O", 0.4222, 0.7711, 0.5839], ["O", 0.1025, 0.1307, 0.4726], ["O", 0.0846, 0.61, 0.7898], ["O", 0.3113, 0.9723, 0.5513], ["Ga", 0.2121, 0.991, 0.6643], ["Ga", 0.8196, 0.3604, 0.7289], ["Ga", 0.3435, 0.1328, 0.5411], ["Ga", 0.9347, 0.3075, 0.6432], ["O", 0.6168, 0.3714, 0.8535], ["O", 0.5061, 0.9656, 0.9507], ["O", 0.3265, 0.7144, 0.8205], ["O", 0.1935, 0.1463, 0.5632], ["Ga", 0.4462, 0.3914, 0.6979], ["O", 0.3189, 0.8396, 0.9682], ["O", 0.5206, 0.6039, 0.5244], ["Ga", 0.266, 0.3491, 0.7646], ["O", 0.5944, 0.4523, 0.9346], ["Ga", 0.4298, 0.5871, 0.7455], ["Ga", 0.3043, 0.2408, 0.6224], ["O", 0.3306, 0.354, 0.904], ["O", 0.5272, 0.7604, 0.6661], ["Ga", 0.9337, 0.5114, 0.9288], ["O", 0.1492, 0.6598, 0.9893], ["Ga", 0.8783, 0.6229, 0.5236], ["O", 0.7422, 0.6247, 0.4964], ["Ga", 0.3667, 0.9803, 0.8403], ["Ga", 0.7262, 0.9756, 0.6838], ["Ga", 0.2822, 0.7571, 0.6106], ["O", 0.7231, 0.8575, 0.6466], ["O", 0.8725, 0.9201, 0.4778], ["O", 0.9682, 0.7527, 0.5311], ["O", 0.2946, 0.5562, 0.9429], ["Ga", 0.2418, 0.7063, 0.9487], ["O", 0.9667, 0.9217, 0.7891], ["O", 0.5112, 0.2263, 0.9496], ["Ga", 0.6072, 0.6751, 0.9117], ["O", 0.9711, 0.7689, 0.626], ["O", 0.109, 0.0127, 0.6243], ["Ga", 0.4065, 0.3772, 0.5099], ["O", 0.3114, 0.7069, 0.4918], ["Ga", 0.5052, 0.6387, 0.5762], ["O", 0.0697, 0.428, 0.9349], ["O", 0.2988, 0.1257, 0.664], ["O", 0.2009, 0.9715, 0.8246], ["O", 0.391, 0.1374, 0.8431], ["Ga", 0.2075, 0.4646, 0.9102], ["Ga", 0.1018, 0.1093, 0.9182], ["Ga", 0.6671, 0.2437, 0.6729], ["O", 0.7316, 0.3491, 0.5067], ["Ga", 0.7495, 0.5925, 0.6028], ["O", 0.9111, 0.3246, 0.4545], ["O", 0.1118, 0.122, 0.7733], ["Ga", 0.8013, 0.5883, 0.7551], ["O", 0.3305, 0.2046, 0.7475], ["Ga", 0.2107, 0.5902, 0.5129], ["Ga", 0.6441, 0.2017, 0.7691], ["O", 0.1857, 0.5079, 0.8595], ["O", 0.3077, 0.9439, 0.89], ["O", 0.1201, 0.5767, 0.5605], ["O", 0.5695, 0.8011, 0.7847], ["O", 0.6497, 0.091, 0.6566], ["O", 0.707, 0.8048, 0.9022], ["O", 0.7196, 0.4559, 0.7691], ["Ga", 0.8935, 0.2611, 0.8109], ["Ga", 0.2979, 0.2566, 0.8635], ["O", 0.9522, 0.1292, 0.8316], ["O", 0.1923, 0.1088, 0.9603], ["O", 0.5176, 0.534, 0.7025], ["O", 0.4857, 0.0749, 0.5208], ["O", 0.719, 0.2302, 0.725], ["O", 0.8569, 0.7175, 0.7815], ["Ga", 0.6254, 0.6415, 0.6849], ["Ga", 0.0308, 0.7021, 0.5817], ["Ga", 0.4964, 0.7175, 0.8274], ["Ga", 0.4077, 0.827, 0.6918], ["Ga", 0.9263, 0.903, 0.5278], ["Ga", 0.5683, 0.3928, 0.5903], ["O", 0.5188, 0.3177, 0.5446], ["O", 0.2967, 0.862, 0.6555], ["O", 0.9675, 0.1752, 0.9365], ["O", 0.9116, 0.2547, 0.7555], ["O", 0.5363, 0.3113, 0.7824], ["Ga", 0.9975, 0.0784, 0.6585], ["O", 0.2334, 0.3654, 0.5963], ["Ga", 0.8305, 0.1278, 0.917], ["O", 0.1593, 0.1928, 0.8719], ["Ga", 0.9008, 0.338, 0.5098], ["Ga", 0.8362, 0.1138, 0.5734], ["O", 0.3893, 0.3881, 0.9874]]}, "definitions": "The barrier for holes is the channel's valence edge less the insulator's, and that for electrons is the insulator's conduction edge less the channel's. By our own rule, the glass's valence edge passes over one filled level for every 20 anions, which in oxides usually puts it 0.2 to 0.7 eV under the highest, and with nitrogen can put it further. Its conduction edge passes over up to as many empty levels that are spread over fewer than ten atoms.", "run_times": ["r²SCAN and HSE06 on the channel's crystal in our DFT code (8 atoms): 28 s on 16 vCPUs (AMD EPYC).", "melt, quench and vibrations of the glass with PET-MAD, 6 runs (125 atoms): 2,142 to 2,286 s each on 4 vCPUs (AMD EPYC).", "r²SCAN relaxation of the glass in our DFT code, 6 runs (125 atoms): 135 to 645 s each on 16 vCPUs (AMD EPYC, Intel Xeon).", "levels of the glass in our DFT code, once with HSE06 and twice with dielectric-dependent PBE0, 6 runs (125 atoms): 434 to 827 s each on 16 vCPUs (AMD EPYC).", "melt and quench of the insulator on the channel with PET-MAD, 10 runs (270 atoms): 1,239 to 1,712 s each on 16 vCPUs (AMD EPYC).", "r²SCAN relaxation of the stack in our DFT code, 10 runs (270 atoms): 209 to 577 s each on 16 vCPUs (AMD EPYC, Intel Xeon)."]}